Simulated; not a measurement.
{"formula": "ScVCl6", "space_group": "C2/c", "property": "magnetic ordering temperature, exchange couplings and magnons", "method": {"name": "r²SCAN+U+rVV10 (U = 1 eV on V) fit to collinear orders' energies, with a classical Monte Carlo", "program": "The DFT code and UppASD 6.0.2", "known_error": "On oxides and fluorides with a U it was mostly too low, and came within a quarter of the measured ordering temperature for 7 of 9 in our first test but only 1 of 11 in a second, where it gave 0.1 to 2 times the measured one, and it was far too high for a ferromagnetic iodide."}, "notes": ["These values belong to the calculated collinear order, which may well not be the real one, and another order would have others.", "The couplings are from the energies of collinear orders, with the relaxed crystal held. 15 runs were made, in cells of up to 32 atoms. The k-meshes have 12 to 30 points.", "The model leaves out anisotropy, which can hold a collinear order against a small gain.", "The Curie–Weiss temperature is much rougher than an ordering temperature, and can have the wrong sign where couplings compete.", "A coupling's neighbours are the number of such pairs that an atom of its first site has, on average.", "With the same couplings, quantum spins S would have mean-field and Curie–Weiss temperatures (S + 1)/S times as large as these classical ones.", "With a U the couplings and magnons may still be too strong. Classical spins order too low, which can hide that in the temperature.", "The remaining notes are on the crystal's structure and ground state.", "In our tests on five chlorides and bromides, the gap in r²SCAN with a U was up to 1.5 eV too narrow.", "r²SCAN+U+rVV10 can choose the wrong magnetic order, or give one to a crystal that really has none.", "With a U, an order of the d orbitals can distort a crystal far more than it really does."], "caution": "Some of these results are doubtful; see the notes after them.", "values": {"neel_temperature_K": null, "mean_field_temperature_K": null, "curie_weiss_temperature_K": -0.52, "model_keeps_the_order": false, "magnon_bandwidth_meV": null, "mean_spins_with_what_they_induce_μB": {"V": 2.0}, "chief_couplings": [{"pair": "V–V", "distance_Å": 5.86, "neighbours": 2, "spins": "opposed", "J_meV": -0.14}, {"pair": "V–V", "distance_Å": 6.2, "neighbours": 2, "spins": "parallel", "J_meV": -0.07}, {"pair": "V–V", "distance_Å": 6.2, "neighbours": 4, "spins": "parallel", "J_meV": 0.07}, {"pair": "V–V", "distance_Å": 8.48, "neighbours": 2, "spins": "opposed", "J_meV": 0.0}, {"pair": "V–V", "distance_Å": 8.51, "neighbours": 2, "spins": "opposed", "J_meV": 0.01}, {"pair": "V–V", "distance_Å": 8.51, "neighbours": 2, "spins": "opposed", "J_meV": 0.0}]}, "structure": {"cell": {"a": 6.188, "b": 10.748, "c": 11.714, "beta": 90.51}, "sites": [["Sc", "4e", 0, 0.1673, 0.25], ["V", "4e", 0, 0.4999, 0.25], ["Cl", "8f", 0.144, 0.3385, 0.3699], ["Cl", "8f", 0.1698, 0.3468, 0.8682], ["Cl", "8f", 0.1859, 0.0063, 0.3675]], "relaxed_in": "r²SCAN+U+rVV10 (U = 1 eV on V)", "starting_structure": "a calculated one, made by putting other elements into a structure from the Materials Project or the Crystallography Open Database and relaxing it with the learned potential PET-OMat"}, "ground_state": {"method": "r²SCAN+U+rVV10", "program": "dft", "energy_above_hull_meV_per_atom": 8, "magnetic_order": "antiferromagnetic", "kind_of_order_is_decided_in_this_method": false}, "notes_on_the_results": {"notes": ["They are fitted to E = −Σ J e·e over pairs of unit vectors, so a positive J favours parallel spins. There are 6 couplings, out to 8.5 Å, which take in those of longer bonds. The fit misses the energies by 0.00 meV per spin, where those energies span 0.58 meV per spin.", "All of one atom's couplings add up to: V +0.41 meV. In such a sum each counts as positive where it favours this order. In the model, parallel spins lie 0.27 meV per spin above this order, with the structure held.", "Cooled in UppASD, the model ends in a spiral or canted state, 0.04 meV per spin below this order. That gain is 16.4% of the cooled state's energy. In that state the V–V pairs at 6.20 Å that are parallel in this order have a mean cosine of +0.17, and the V–V pairs at 8.51 Å that are opposed in this order have a mean cosine of −0.50.", "In a classical Monte Carlo (UppASD) the cooled state orders at 1.1 K, against 1.9 K in mean field. Since that state isn't the collinear order that was calculated, neither of its temperatures is given as a value.", "The remaining notes are on the crystal's structure and ground state.", "The crystal's relaxation began in space group P-31c with 16 atoms in the primitive cell, and didn't keep that symmetry.", "The magnetic order is undecided, since the lowest states are too close to rank with confidence.", "The gap depends on the order: in r²SCAN+U+rVV10 and on the same k-points, another state, with a net moment of 2.0 μB per formula unit, has a gap that is 0.07 eV narrower."]}, "run_times": {"this_property": ["r²SCAN+U+rVV10 single point, 15 runs (spin-polarised): from 7 s (16 atoms, 30 k-points) to 50 s (32 atoms, 16 k-points) on 16 vCPUs, summing to 7.2 min.", "UppASD, classical Heisenberg Monte Carlo temperature scan with the model's ground state (2 spins and 14 couplings per cell, supercells of some thousands of spins): 22 s on 16 vCPUs (AMD EPYC).", "Together these used 2.0 vCPU-hours."]}}